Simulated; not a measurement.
{"material": "amorphous SiO₂/largely crystalline HfO₂ with an oxide layer of 50% Mg and 50% Sr", "family": "dipole layers between amorphous silica and largely crystalline hafnia", "design": {"dopant": "Mg", "codopant": "Sr", "share": 50}, "added_cations_1e14_per_cm2": {"Mg": 3.63, "Sr": 3.63}, "method": "Learned potentials made this structure. NEP89 quenched the two films, and PET-MAD relaxed them, and then, with every mass set to 25 u, melted the middle of the stack at 5000 K, held it at 3200 K for 4.5 ps, cooled it to 1400 K in 9 ps and then to 100 K, and relaxed it. r²SCAN at 500 eV (PAW, Γ point, dipole correction) then relaxed it for up to 12 steps, towards 0.12 eV/Å. Atoms tagged 0 stayed where the potentials put them, and those tagged 2 moved as one body. The undoped stacks' and crystalline oxides' values were calculated beforehand in the DFT code, with the same PAW files. A threshold shift is the vacuum step of a blank, which is the same stack with a layer of HfO₂, less this stack's.", "check_against_measurements": "This method missed its check: for six elements, differences between mean shifts were 0.32 V off, where 0.25 was allowed and predicting no change gives 0.44. That supports a large change's direction, and not its size. The other quantities are unchecked. Measured with Sr alone, in other stacks: the most negative of five caps of unknown dose (Kirsch et al., Applied Physics Letters, 2008), whose shifts were 0.25 to 0.6 V in size (Sivasubramani et al., VLSI Symposium 2007).", "limits": "There is no silicon channel, gate metal or fixed charge, and the layer was put at the interface by hand. The potentials have no explicit long-range electrostatics. PET-MAD's energies favour large dipoles more than r²SCAN's do, so it probably exaggerates differences between layers. The slab's free faces can set its gap. The melt's height is fixed by an assumed volume for each oxide, which the added thickness mostly repeats.", "note": "This is one small glass. Its step scatters from glass to glass by 0.6 to 1.2 V, depending on the layer, so only the mean of many is a prediction. A state's shares are as the DFT code divides it among the atoms, and another division would give other shares.", "zero_of_the_shifts": "The blank only adds HfO₂ to HfO₂, which should shift nothing, yet its vacuum step lies 0.26 ± 0.05 V from that of the stack with no layer, for an unknown cause. So the zero of these shifts is unsure by about that much, and those from the blank were mostly more negative than the measured ones.", "threshold_shift_of_all_cells_V": {"mean": -0.717, "standard_error": 0.08, "cells": 128, "mean_from_the_stack_with_no_layer": -0.452}, "r2SCAN": {"vacuum_step_hafnia_less_silica_eV": -0.584, "slab_gap_eV": 4.181, "highest_filled_state_shares": {"O": 0.94, "Si": 0.0, "Hf": 0.05, "Mg": 0.0, "Sr": 0.01}, "lowest_empty_state_shares": {"O": 0.64, "Si": 0.15, "Hf": 0.12, "Mg": 0.04, "Sr": 0.04}, "threshold_shift_V": -1.802, "largest_force_left_eV_per_angstrom": 0.671, "dopants": {"Mg": {"effective_coordination_number": 4.4, "oxygen_bond_angstrom": 2.043, "share_of_its_oxygens_on_Si": 0.32, "share_of_its_oxygens_on_Hf": 0.74}, "Sr": {"effective_coordination_number": 6.01, "oxygen_bond_angstrom": 2.506, "share_of_its_oxygens_on_Si": 0.48, "share_of_its_oxygens_on_Hf": 0.7}}, "Si_O_Si_bridges": 42, "oxygens_on_one_Si": 12, "O_O_bonds": 0}, "structure_from_the_learned_potentials": {"cell_angstrom": [10.5, 10.5, 29.0], "elements": "O Si Si Si O O O Si O O O Si Si O Si O Si Si Si O Si O O Si O O O Si Si O O O O O Si O O Si O O Si O O O O Si O O Si O O O O Si O Si O O O Si Si O O Si O O O O O O O O Hf O O Hf O O O O Hf O O Hf Hf O Hf O O O Hf O Hf O O O O O Hf O Hf O O O Hf O O Hf O O Hf Hf O O Hf O O O O Hf Hf O O O O Hf O Hf O O Hf O O O Hf O O O Hf O Hf O O Hf O Mg Sr Mg O O O Mg Mg O O O O Sr Sr Sr", "tags": "1110001111100100011011100101100111000101100000110010101100000111001000012121221112122112221111122121211122121111212222112211112222121122222211211111111111111111", "positions_angstrom": [[5.003, 2.711, 12.567], [4.551, 4.108, 11.848], [6.39, 7.359, 9.408], [1.159, 3.825, 6.238], [6.919, 7.622, 6.254], [6.469, 1.469, 6.475], [10.114, 4.127, 10.176], [9.157, 3.425, 11.302], [1.032, 3.647, 14.094], [6.365, 1.482, 14.597], [2.82, 8.101, 10.81], [8.874, 3.632, 6.563], [10.361, 4.846, 8.739], [7.575, 7.653, 17.496], [3.841, 4.795, 6.042], [1.033, 4.197, 7.825], [7.846, 0.888, 7.152], [8.223, 0.877, 10.295], [3.976, 9.167, 10.309], [4.77, 3.497, 5.643], [7.274, 5.833, 11.813], [9.839, 0.932, 10.188], [0.168, 1.215, 14.62], [8.081, 8.376, 7.137], [1.217, 0.791, 8.474], [8.451, 4.711, 12.129], [1.856, 8.238, 7.655], [8.479, 8.395, 16.278], [0.479, 0.002, 9.621], [8.982, 2.022, 6.857], [10.392, 9.069, 9.107], [5.799, 5.216, 12.213], [5.389, 8.318, 10.28], [7.616, 7.189, 12.608], [2.26, 1.358, 7.372], [3.602, 4.779, 7.641], [3.718, 9.927, 8.865], [4.962, 1.965, 14.06], [2.317, 4.683, 5.449], [7.956, 2.452, 10.757], [2.987, 0.279, 12.623], [7.567, 8.204, 8.697], [1.594, 2.268, 6.223], [10.159, 4.002, 5.612], [4.715, 6.122, 5.72], [6.066, 3.047, 6.526], [3.392, 4.754, 12.761], [7.826, 10.175, 11.298], [0.318, 7.854, 8.131], [0.245, 6.421, 8.904], [1.435, 10.161, 10.856], [8.157, 9.908, 6.596], [2.01, 1.577, 12.69], [4.162, 3.597, 8.583], [9.997, 2.588, 12.373], [1.554, 8.733, 11.694], [7.372, 3.883, 6.001], [3.384, 2.216, 8.184], [7.768, 0.681, 8.738], [3.17, 9.232, 7.489], [5.41, 7.195, 6.73], [4.241, 3.935, 10.226], [7.176, 6.221, 10.249], [0.65, 2.206, 13.473], [5.585, 6.609, 8.245], [2.811, 0.039, 6.595], [4.053, 10.374, 11.412], [9.612, 7.793, 7.01], [8.996, 4.578, 7.886], [4.389, 8.449, 6.798], [5.712, 3.369, 8.098], [4.578, 7.83, 14.543], [4.27, 0.074, 23.122], [7.556, 5.37, 19.627], [5.743, 0.075, 21.737], [3.079, 0.13, 19.36], [2.978, 8.831, 23.494], [8.263, 7.073, 21.543], [1.968, 8.783, 16.275], [7.098, 8.742, 19.895], [0.716, 5.225, 17.599], [8.266, 3.574, 21.544], [9.679, 8.967, 19.553], [4.27, 3.574, 23.125], [6.854, 5.327, 22.029], [4.319, 8.964, 19.605], [9.075, 5.513, 14.73], [5.738, 7.075, 21.735], [0.171, 1.824, 23.545], [0.171, 8.825, 23.547], [5.785, 1.607, 18.261], [9.281, 1.557, 18.638], [8.29, 3.436, 19.307], [4.281, 0.339, 17.634], [2.08, 6.902, 17.919], [3.017, 0.075, 21.536], [5.418, 8.823, 23.55], [1.859, 8.778, 19.801], [9.522, 3.574, 23.125], [10.091, 6.823, 18.255], [1.604, 5.329, 22.023], [1.85, 1.902, 19.988], [1.443, 0.216, 18.082], [7.585, 9.282, 15.293], [1.608, 1.826, 22.022], [0.486, 7.077, 21.732], [7.202, 5.406, 14.952], [6.858, 1.824, 22.03], [10.091, 3.982, 18.826], [9.766, 4.63, 16.257], [3.293, 7.292, 16.029], [8.486, 7.251, 19.391], [5.742, 3.575, 21.738], [4.375, 5.251, 19.196], [1.607, 8.827, 22.02], [0.491, 0.076, 21.731], [0.169, 5.326, 23.548], [5.416, 5.326, 23.551], [4.338, 5.411, 15.543], [3.08, 3.746, 19.467], [9.52, 7.075, 23.125], [8.268, 0.068, 21.544], [1.835, 5.319, 19.926], [7.059, 1.746, 19.945], [1.769, 5.779, 15.68], [8.384, 10.466, 19.429], [3.015, 3.577, 21.541], [9.525, 0.072, 23.124], [8.229, 5.327, 23.498], [8.231, 1.827, 23.5], [0.772, 8.681, 18.008], [2.975, 5.33, 23.494], [9.567, 9.404, 16.973], [2.0, 3.546, 17.721], [6.856, 8.825, 22.028], [3.011, 7.084, 21.539], [0.49, 3.577, 21.732], [2.979, 1.827, 23.493], [4.267, 7.076, 23.123], [5.419, 1.824, 23.551], [3.415, 7.114, 19.403], [6.943, 3.174, 17.737], [8.229, 8.824, 23.501], [2.823, 4.388, 14.666], [2.212, 9.399, 13.049], [5.539, 6.154, 14.196], [6.098, 5.467, 17.317], [0.622, 2.138, 18.534], [3.897, 2.697, 15.054], [6.981, 0.028, 17.942], [4.336, 2.058, 19.515], [5.771, 8.917, 18.234], [8.845, 8.521, 11.696], [0.176, 7.999, 11.868], [4.097, 0.528, 13.808], [9.312, 7.292, 15.392], [4.593, 7.452, 17.558], [6.084, 9.474, 13.537], [8.498, 1.028, 15.858], [2.392, 0.561, 15.876]]}, "structure_after_r2SCAN": {"cell_angstrom": [10.5, 10.5, 29.0], "elements": "O Si Si Si O O O Si O O O Si Si O Si O Si Si Si O Si O O Si O O O Si Si O O O O O Si O O Si O O Si O O O O Si O O Si O O O O Si O Si O O O Si Si O O Si O O O O O O O O Hf O O Hf O O O O Hf O O Hf Hf O Hf O O O Hf O Hf O O O O O Hf O Hf O O O Hf O O Hf O O Hf Hf O O Hf O O O O Hf Hf O O O O Hf O Hf O O Hf O O O Hf O O O Hf O Hf O O Hf O Mg Sr Mg O O O Mg Mg O O O O Sr Sr Sr", "tags": "1110001111100100011011100101100111000101100000110010101100000111001000012121221112122112221111122121211122121111212222112211112222121122222211211111111111111111", "positions_angstrom": [[5.346, 2.862, 12.581], [4.649, 4.148, 11.811], [6.419, 7.35, 9.399], [1.159, 3.825, 6.238], [6.919, 7.622, 6.254], [6.469, 1.469, 6.475], [10.186, 4.088, 10.145], [9.159, 3.443, 11.225], [0.973, 4.059, 13.739], [6.386, 1.725, 14.967], [2.875, 8.226, 10.934], [8.874, 3.632, 6.563], [10.361, 4.846, 8.739], [7.872, 7.91, 16.78], [3.841, 4.795, 6.042], [1.033, 4.197, 7.825], [7.846, 0.888, 7.152], [8.234, 0.884, 10.296], [4.026, 9.201, 10.298], [4.77, 3.497, 5.643], [7.34, 5.888, 11.701], [9.84, 0.962, 10.153], [0.536, 1.584, 14.486], [8.081, 8.376, 7.137], [1.217, 0.791, 8.474], [8.529, 4.778, 12.008], [1.856, 8.238, 7.655], [8.854, 8.529, 15.582], [0.463, 0.002, 9.609], [8.982, 2.022, 6.857], [10.392, 9.069, 9.107], [5.835, 5.314, 12.064], [5.416, 8.322, 10.276], [7.513, 7.273, 12.479], [2.26, 1.358, 7.372], [3.602, 4.779, 7.641], [3.718, 9.927, 8.865], [5.126, 2.173, 14.064], [2.317, 4.683, 5.449], [7.957, 2.483, 10.706], [3.148, 0.57, 12.43], [7.567, 8.204, 8.697], [1.594, 2.268, 6.223], [10.159, 4.002, 5.612], [4.715, 6.122, 5.72], [6.066, 3.047, 6.526], [3.44, 4.652, 12.71], [7.874, 10.264, 11.386], [0.318, 7.854, 8.131], [0.245, 6.421, 8.904], [1.485, 10.279, 10.821], [8.157, 9.908, 6.596], [2.201, 1.903, 12.463], [4.162, 3.597, 8.583], [9.991, 2.594, 12.309], [1.626, 8.944, 11.78], [7.372, 3.883, 6.001], [3.384, 2.216, 8.184], [7.768, 0.681, 8.738], [3.17, 9.232, 7.489], [5.41, 7.195, 6.73], [4.274, 3.899, 10.214], [7.232, 6.163, 10.126], [0.817, 2.524, 13.243], [5.585, 6.609, 8.245], [2.811, 0.039, 6.595], [4.183, 10.518, 11.267], [9.612, 7.793, 7.01], [8.996, 4.578, 7.886], [4.389, 8.449, 6.798], [5.712, 3.369, 8.098], [4.776, 7.998, 14.12], [4.585, 0.337, 22.495], [7.861, 5.636, 18.99], [6.057, 0.338, 21.11], [3.418, 0.373, 18.766], [3.292, 9.094, 22.868], [8.577, 7.336, 20.916], [2.154, 8.947, 15.768], [7.361, 9.027, 19.241], [0.994, 5.488, 17.323], [8.581, 3.837, 20.917], [9.921, 9.274, 18.925], [4.585, 3.837, 22.498], [7.169, 5.59, 21.402], [4.65, 9.227, 19.107], [9.419, 5.446, 14.389], [6.052, 7.338, 21.108], [0.486, 2.087, 22.918], [0.486, 9.088, 22.921], [6.091, 1.835, 17.295], [9.557, 1.764, 17.9], [8.574, 3.67, 18.669], [4.602, 0.354, 17.026], [2.368, 7.189, 17.488], [3.332, 0.338, 20.91], [5.733, 9.086, 22.924], [2.179, 9.06, 19.248], [9.837, 3.837, 22.499], [10.347, 7.106, 17.729], [1.919, 5.592, 21.396], [2.222, 2.185, 19.349], [1.718, 0.442, 17.574], [8.15, 9.416, 14.385], [1.922, 2.089, 21.395], [0.801, 7.341, 21.106], [7.5, 5.437, 14.558], [7.172, 2.087, 21.404], [10.463, 4.107, 18.46], [9.937, 4.806, 16.072], [3.495, 7.493, 15.579], [8.712, 7.547, 18.772], [6.057, 3.838, 21.111], [4.688, 5.517, 18.693], [1.921, 9.09, 21.394], [0.806, 0.339, 21.105], [0.484, 5.589, 22.921], [5.73, 5.589, 22.924], [4.478, 5.584, 15.17], [3.44, 3.96, 18.841], [9.835, 7.338, 22.498], [8.583, 0.331, 20.918], [2.086, 5.484, 19.28], [7.329, 2.0, 19.25], [1.872, 6.078, 15.348], [8.608, 10.767, 18.818], [3.33, 3.84, 20.914], [9.84, 0.335, 22.497], [8.543, 5.59, 22.872], [8.546, 2.09, 22.873], [1.036, 8.913, 17.503], [3.29, 5.594, 22.867], [9.907, 9.553, 16.27], [2.352, 3.86, 16.995], [7.17, 9.088, 21.401], [3.325, 7.347, 20.912], [0.804, 3.84, 21.106], [3.293, 2.091, 22.867], [4.582, 7.34, 22.496], [5.734, 2.087, 22.924], [3.782, 7.405, 18.866], [7.29, 3.46, 17.09], [8.543, 9.087, 22.874], [2.867, 4.51, 14.674], [2.356, 9.768, 13.015], [5.808, 6.339, 13.879], [6.398, 5.708, 16.835], [0.91, 2.342, 17.941], [4.015, 2.837, 15.021], [7.304, 0.252, 17.242], [4.679, 2.333, 18.612], [5.972, 9.255, 17.615], [8.949, 8.736, 12.584], [0.272, 8.23, 12.062], [4.318, 0.784, 13.582], [9.593, 7.359, 14.712], [4.886, 7.702, 17.035], [6.11, 9.637, 13.112], [8.867, 1.221, 15.423], [2.599, 0.659, 15.426]]}, "run_times": ["melt and quench of 2 cells with the learned potential PET-MAD, 64 runs (160 atoms): 1,977 to 6,755 s each on 4 vCPUs (AMD EPYC, Intel Xeon).", "r²SCAN relaxation, 128 runs (160 atoms): 87 to 1,146 s each on 16 vCPUs (AMD EPYC, Intel Xeon).", "HSE06 single point, 4 runs (160 atoms): 406 to 487 s each on 16 vCPUs (AMD EPYC)."]}